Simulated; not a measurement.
{"formula": "Y3MgAl2", "space_group": "P-3m1", "property": "Bader charges", "method": {"name": "r²SCAN, with Bader's analysis of the density", "program": "our DFT code", "known_error": "In our tests on over 100 crystals, our DFT code's and VASP's mean charges of an element differed by 0.01 e in the median, and by about 0.3 e at most, in perchlorates, where our DFT code's match a calculation with all the electrons."}, "notes": ["Sites are numbered by element in the order of the structure's list, and are given only where an element's atoms differ by 0.05 e or more.", "A Bader charge is not an oxidation state: in a salt it's usually smaller, and in an alloy it also counts how the atoms share the space.", "Our own script averages the atoms' charges, and gives any maximum of the density on a bond between two like atoms of a non-metal or metalloid to those atoms.", "Electrons between the atoms, as in an electride, count as an atom's unless the density has a maximum there."], "values": {"mean_charges_e": {"Y": 1.27, "Mg": 0.55, "Al": -2.18}, "charges_of_unlike_sites_e": {"Y1": 1.25, "Y2": 1.33, "Y3": 1.22, "Al1": -1.55, "Al2": -2.65, "Al3": -2.26}, "mean_basin_volumes_Å3": {"Y": 19.1, "Mg": 15.1, "Al": 37.2}}, "structure": {"cell": {"a": 5.17, "c": 12.679}, "sites": [["Y", "2c", 0, 0, 0.244], ["Y", "2d", "1/3", "2/3", 0.0777], ["Y", "2d", "1/3", "2/3", 0.5826], ["Mg", "2d", "1/3", "2/3", 0.3304], ["Al", "1a", 0, 0, 0], ["Al", "1b", 0, 0, 0.5], ["Al", "2d", "1/3", "2/3", 0.8259]], "relaxed_in": "r²SCAN", "starting_structure": "a calculated one from the Alexandria database"}, "ground_state": {"method": "r²SCAN", "program": "our DFT code", "energy_above_hull_meV_per_atom": 9, "magnetic_order": "none"}, "run_times": {"this_property": ["Our DFT code, r²SCAN single point with Bader charges (12 atoms, 400 k-points): 32 s on 4 vCPUs (AMD EPYC)."]}}